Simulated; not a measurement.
{"formula": "Ag5Zn3", "space_group": "P4/mmm", "property": "electric field gradients and quadrupole couplings", "method": {"name": "r²SCAN", "program": "dft", "known_error": "In our tests on 74 crystals, 83 quadrupole couplings of various elements lay typically 10% from the measured ones, and within 25% four times in five, though small ones can be far off."}, "notes": ["The gradients are for atoms at rest. Vzz is the tensor's principal value of largest size. A coupling is the size of eQVzz/h, for the isotope's tabulated quadrupole moment Q (Stone, IAEA, INDC(NDS)-0833, 2021). A site's number counts its element's sites in the structure's order."], "caution": "Some of these results are doubtful; see the notes after them.", "values": {"sites": {"Ag1": {"Vzz_1e21_V_per_m2": 2.71, "asymmetry": 0.0}, "Ag2": {"Vzz_1e21_V_per_m2": 1.43, "asymmetry": 0.0}, "Ag3": {"Vzz_1e21_V_per_m2": 1.55, "asymmetry": 0.0}, "Zn1": {"Vzz_1e21_V_per_m2": -0.88, "asymmetry": 0.0, "Vzz_axis": "along c", "isotope": "67Zn", "quadrupole_coupling_size_MHz": 2.58, "highest_NQR_line_MHz": 0.774}, "Zn2": {"Vzz_1e21_V_per_m2": -0.48, "asymmetry": 0.0, "Vzz_axis": "along c", "isotope": "67Zn", "quadrupole_coupling_size_MHz": 1.41, "highest_NQR_line_MHz": 0.422}}}, "structure": {"cell": {"a": 2.961, "c": 14.579}, "sites": [["Ag", "1a", 0, 0, 0], ["Ag", "2g", 0, 0, 0.2412], ["Ag", "2h", 0.5, 0.5, 0.3801], ["Zn", "1b", 0, 0, 0.5], ["Zn", "2h", 0.5, 0.5, 0.1217]], "relaxed_in": "r²SCAN", "starting_structure": "a calculated one from the Alexandria database"}, "ground_state": {"method": "r²SCAN", "program": "dft", "energy_above_hull_meV_per_atom": 14, "magnetic_order": "none"}, "notes_on_the_results": {"notes": ["At Zn2, a coarser mesh of k-points changes the gradient by 22%.", "At Ag1, Ag2 and Ag3, a coarser mesh of k-points may change the gradient by up to a quarter, or by 0.04 × 10²¹ V/m² where it is small."]}, "run_times": {"this_property": ["r²SCAN single point with electric field gradients (8 atoms, 3,136 k-points): 19 s on 16 vCPUs (Intel Xeon).", "r²SCAN single point with electric field gradients (8 atoms, 1,350 k-points): 46 s on 4 vCPUs (Intel Xeon).", "Together these used 8.1 vCPU-minutes."]}}